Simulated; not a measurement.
{"material": "amorphous SiO₂/largely crystalline HfO₂ with an oxide layer of 75% Yb and 25% Be", "family": "dipole layers between amorphous silica and largely crystalline hafnia", "design": {"dopant": "Be", "codopant": "Yb", "share": 75}, "added_cations_1e14_per_cm2": {"Be": 1.81, "Yb": 5.44}, "method": "Learned potentials made this structure. NEP89 quenched the two films, and PET-MAD relaxed them, and then, with every mass set to 25 u, melted the middle of the stack at 5000 K, held it at 3200 K for 4.5 ps, cooled it to 1400 K in 9 ps and then to 100 K, and relaxed it. r²SCAN in VASP at 420 eV (PAW, Γ point, dipole correction) then relaxed it for up to 12 steps, towards 0.12 eV/Å. Atoms tagged 0 stayed where the potentials put them, and those tagged 2 moved as one body. A threshold shift is the vacuum step of a blank, which is the same stack with a layer of HfO₂, less this stack's. The learned potential is poor for open 4f shells, so it melted Lu in place of Yb, and only the DFT relaxation tells the two apart. There Yb is trivalent, with its 4f electrons held in the core, so their levels are left out of the gap. Our DFT code has no PAW file of Eu, Gd or Yb with 4f in the core, so VASP calculated these cells. The undoped ones are our DFT code's.", "check_against_measurements": "This method missed its check: for six elements, differences between mean shifts were 0.32 V off, where 0.25 was allowed and predicting no change gives 0.44. That supports a large change's direction, and not its size. The other quantities are unchecked. No measured shift was compared for Be. No measured shift was compared for Yb.", "limits": "There is no silicon channel, gate metal or fixed charge, and the layer was put at the interface by hand. The potentials have no explicit long-range electrostatics. PET-MAD's energies favour large dipoles more than r²SCAN's do, so it probably exaggerates differences between layers. The slab's free faces can set its gap. The melt's height is fixed by an assumed volume for each oxide, which the added thickness mostly repeats.", "note": "This is one small glass. Its step scatters from glass to glass by 0.6 to 1.2 V, depending on the layer, so only the mean of many is a prediction. A state's shares are of its weight inside VASP's PAW spheres, and another division would give other shares.", "zero_of_the_shifts": "The blank only adds HfO₂ to HfO₂, which should shift nothing, yet its vacuum step lies 0.26 ± 0.05 V from that of the stack with no layer, for an unknown cause. So the zero of these shifts is unsure by about that much, and those from the blank were mostly more negative than the measured ones.", "threshold_shift_of_all_cells_V": {"mean": -0.31, "standard_error": 0.082, "cells": 125, "mean_from_the_stack_with_no_layer": -0.051}, "r2SCAN": {"vacuum_step_hafnia_less_silica_eV": -1.158, "slab_gap_eV": 4.319, "highest_filled_state_shares": {"O": 0.94, "Si": 0.0, "Hf": 0.06, "Yb": 0.0, "Be": 0.0}, "lowest_empty_state_shares": {"O": 0.15, "Si": 0.0, "Hf": 0.83, "Yb": 0.03, "Be": 0.0}, "threshold_shift_V": -0.7, "largest_force_left_eV_per_angstrom": 0.168, "dopants": {"Be": {"effective_coordination_number": 3.87, "oxygen_bond_angstrom": 1.618, "share_of_its_oxygens_on_Si": 0.0, "share_of_its_oxygens_on_Hf": 1.0}, "Yb": {"effective_coordination_number": 5.01, "oxygen_bond_angstrom": 2.193, "share_of_its_oxygens_on_Si": 0.5, "share_of_its_oxygens_on_Hf": 0.55}}, "Si_O_Si_bridges": 42, "oxygens_on_one_Si": 12, "O_O_bonds": 0}, "structure_from_the_learned_potentials": {"cell_angstrom": [10.5, 10.5, 29.0], "elements": "O O Si O Si O O O O O Si Si O O O O O O O Si O O Si O O O O O Si O O O O Si O Si O Si O O Si O O O Si O O O Si O Si Si Si Si Si O O O O O O O O O Si Si Si Si O Si O Si Hf O O O Hf Hf O O O O O O Hf Hf O O O O O O O O O O O O O O O Hf Hf O O Hf Hf O O Hf Hf O O O Hf O O Hf Hf Hf O Hf O O O O O Hf O O Hf Hf O Hf O O O O Hf Hf O O Hf Hf O Yb O Be O Yb Yb Yb Yb O Be O O O O O O O Yb", "tags": "0001001101111000001110110011010100000101011001001011111111001111100000001122122121212221211112212222221121111222212211221121211222112111121211121111111111111111111", "positions_angstrom": [[3.497, 2.172, 6.389], [4.709, 10.22, 8.716], [0.591, 2.062, 8.751], [7.462, 2.61, 9.336], [2.102, 1.363, 6.4], [1.678, 7.81, 5.292], [0.749, 1.985, 10.332], [0.101, 3.975, 11.886], [9.574, 1.588, 8.408], [8.464, 0.649, 10.726], [7.018, 4.049, 9.841], [9.521, 5.129, 11.577], [5.765, 4.083, 10.899], [1.025, 2.388, 5.734], [9.637, 4.157, 6.482], [4.038, 8.484, 5.944], [7.383, 0.137, 8.358], [5.687, 0.768, 6.549], [4.811, 6.746, 10.956], [4.528, 5.115, 11.215], [10.17, 6.171, 10.522], [10.448, 8.305, 9.025], [4.684, 1.02, 9.694], [8.202, 4.619, 10.787], [1.365, 6.654, 7.672], [8.922, 6.267, 8.103], [8.244, 7.866, 10.48], [2.349, 7.693, 9.934], [2.509, 8.99, 6.05], [9.471, 8.852, 12.744], [2.26, 10.498, 5.524], [3.333, 1.187, 10.547], [4.19, 7.248, 8.32], [8.236, 1.189, 9.227], [9.948, 6.637, 5.757], [6.011, 10.142, 7.691], [7.526, 5.428, 6.063], [3.672, 6.768, 9.756], [5.747, 3.474, 6.464], [2.378, 6.172, 14.898], [4.978, 2.168, 7.004], [9.244, 5.661, 13.081], [10.303, 1.383, 12.755], [4.911, 2.234, 8.647], [9.001, 5.64, 6.611], [8.294, 9.881, 16.402], [5.216, 6.1, 6.424], [1.629, 1.094, 7.948], [0.542, 2.435, 11.857], [0.963, 3.523, 8.111], [3.41, 7.429, 15.051], [9.366, 7.153, 9.481], [7.158, 0.685, 11.73], [3.107, 1.296, 12.148], [8.081, 8.398, 12.083], [3.388, 5.147, 10.005], [4.134, 4.625, 12.681], [2.101, 2.566, 12.478], [6.573, 4.87, 8.517], [2.074, 9.091, 7.602], [2.905, 4.958, 17.884], [5.892, 0.904, 10.727], [7.184, 1.793, 12.854], [2.47, 10.412, 12.743], [7.932, 6.115, 13.964], [6.244, 4.941, 6.91], [4.938, 7.596, 6.952], [1.471, 7.997, 8.598], [6.199, 8.6, 7.224], [1.042, 6.544, 6.073], [1.518, 5.007, 5.789], [0.704, 3.779, 6.509], [7.833, 1.221, 17.151], [6.17, 0.496, 18.198], [6.342, 6.474, 21.893], [9.842, 3.952, 21.703], [6.346, 4.045, 19.499], [8.092, 5.359, 22.185], [8.087, 9.238, 23.639], [1.259, 9.656, 17.897], [6.342, 3.95, 21.701], [9.648, 5.036, 17.666], [2.841, 6.474, 21.895], [2.194, 7.497, 18.604], [4.591, 5.36, 22.185], [1.09, 0.112, 22.171], [8.095, 6.799, 23.705], [7.789, 3.002, 18.537], [9.841, 1.231, 21.885], [4.646, 8.035, 19.436], [8.075, 10.318, 20.05], [9.684, 1.07, 18.066], [4.477, 5.054, 20.001], [4.589, 9.239, 23.643], [4.591, 6.799, 23.708], [1.051, 5.05, 20.054], [6.338, 9.202, 21.69], [4.59, 3.985, 23.654], [9.842, 6.477, 21.883], [4.589, 1.544, 23.7], [9.842, 9.205, 21.688], [6.342, 7.949, 23.276], [4.472, 2.153, 16.564], [4.631, 10.497, 20.151], [2.841, 9.2, 21.689], [8.667, 8.047, 16.952], [9.796, 4.177, 19.426], [7.117, 8.021, 18.225], [4.311, 0.419, 15.542], [1.09, 5.36, 22.184], [9.842, 7.947, 23.27], [1.092, 3.986, 23.656], [1.091, 1.543, 23.702], [0.951, 3.907, 15.575], [2.841, 7.948, 23.276], [2.84, 1.226, 21.884], [8.244, 6.577, 15.512], [4.339, 6.431, 18.265], [9.841, 2.693, 23.283], [6.341, 2.692, 23.282], [0.9, 3.002, 18.637], [2.86, 9.248, 19.455], [8.09, 3.985, 23.658], [8.976, 2.617, 16.093], [2.839, 3.95, 21.7], [4.155, 3.442, 15.115], [0.682, 0.575, 15.493], [4.589, 0.11, 22.169], [1.086, 6.798, 23.705], [6.341, 1.227, 21.887], [2.395, 10.379, 16.413], [2.655, 3.824, 19.466], [8.091, 1.543, 23.704], [9.996, 10.111, 19.395], [2.449, 1.923, 16.738], [9.807, 8.3, 18.701], [2.541, 8.88, 15.015], [1.09, 9.238, 23.642], [0.389, 2.277, 16.66], [8.091, 0.113, 22.17], [6.033, 5.173, 17.87], [1.287, 10.486, 20.161], [6.343, 9.33, 19.478], [2.841, 2.692, 23.279], [3.622, 0.011, 18.049], [2.51, 4.204, 14.098], [4.486, 2.557, 18.766], [4.716, 0.909, 18.886], [0.188, 7.544, 16.566], [0.408, 10.119, 13.574], [5.786, 3.191, 13.575], [1.12, 5.683, 16.757], [7.751, 4.377, 16.488], [4.491, 7.742, 13.922], [0.792, 8.143, 17.909], [7.059, 4.778, 14.3], [6.435, 2.492, 16.131], [8.026, 5.067, 20.078], [4.114, 7.253, 16.504], [4.472, 1.469, 12.954], [7.32, 7.255, 12.993], [6.961, 9.632, 12.249], [4.385, 9.811, 13.754]]}, "structure_after_r2SCAN": {"cell_angstrom": [10.5, 10.5, 29.0], "elements": "O O Si O Si O O O O O Si Si O O O O O O O Si O O Si O O O O O Si O O O O Si O Si O Si O O Si O O O Si O O O Si O Si Si Si Si Si O O O O O O O O O Si Si Si Si O Si O Si Hf O O O Hf Hf O O O O O O Hf Hf O O O O O O O O O O O O O O O Hf Hf O O Hf Hf O O Hf Hf O O O Hf O O Hf Hf Hf O Hf O O O O O Hf O O Hf Hf O Hf O O O O Hf Hf O O Hf Hf O Yb O Be O Yb Yb Yb Yb O Be O O O O O O O Yb", "tags": "0001001101111000001110110011010100000101011001001011111111001111100000001122122121212221211112212222221121111222212211221121211222112111121211121111111111111111111", "positions_angstrom": [[3.497, 2.172, 6.389], [4.709, 10.22, 8.716], [0.591, 2.062, 8.751], [7.472, 2.605, 9.359], [2.102, 1.363, 6.4], [1.678, 7.81, 5.292], [0.738, 1.953, 10.321], [-0.004, 3.849, 11.903], [9.574, 1.588, 8.408], [8.44, 0.588, 10.708], [7.0, 4.043, 9.839], [9.523, 5.084, 11.542], [5.734, 4.04, 10.866], [1.025, 2.388, 5.734], [9.637, 4.157, 6.482], [4.038, 8.484, 5.944], [7.383, 0.137, 8.358], [5.687, 0.768, 6.549], [4.793, 6.682, 10.944], [4.484, 5.048, 11.194], [10.199, 6.124, 10.494], [10.448, 8.305, 9.025], [4.674, 1.022, 9.68], [8.175, 4.644, 10.767], [1.365, 6.654, 7.672], [8.922, 6.267, 8.103], [8.198, 7.785, 10.403], [2.351, 7.682, 9.933], [2.509, 8.99, 6.05], [9.363, 8.716, 12.657], [2.26, 10.498, 5.524], [3.3, 1.21, 10.479], [4.19, 7.248, 8.32], [8.236, 1.189, 9.227], [9.948, 6.637, 5.757], [6.011, 10.142, 7.691], [7.526, 5.428, 6.063], [3.661, 6.733, 9.741], [5.747, 3.474, 6.464], [2.237, 6.026, 14.74], [4.978, 2.168, 7.004], [9.242, 5.675, 13.024], [10.277, 1.179, 12.678], [4.911, 2.234, 8.647], [9.001, 5.64, 6.611], [8.158, 9.754, 16.172], [5.216, 6.1, 6.424], [1.629, 1.094, 7.948], [0.468, 2.315, 11.856], [0.963, 3.523, 8.111], [3.227, 7.314, 14.825], [9.383, 7.122, 9.464], [7.134, 0.594, 11.703], [3.054, 1.208, 12.076], [7.979, 8.283, 11.986], [3.356, 5.112, 9.961], [4.061, 4.504, 12.629], [2.027, 2.437, 12.478], [6.573, 4.87, 8.517], [2.074, 9.091, 7.602], [2.811, 4.857, 17.634], [5.873, 0.885, 10.716], [7.163, 1.622, 12.889], [2.47, 10.27, 12.561], [7.848, 6.008, 13.82], [6.244, 4.941, 6.91], [4.938, 7.596, 6.952], [1.471, 7.997, 8.598], [6.199, 8.6, 7.224], [1.042, 6.544, 6.073], [1.518, 5.007, 5.789], [0.704, 3.779, 6.509], [7.726, 1.099, 16.881], [6.002, 0.402, 17.899], [6.208, 6.316, 21.602], [9.708, 3.793, 21.412], [6.217, 3.915, 19.236], [7.958, 5.2, 21.894], [7.954, 9.08, 23.348], [1.134, 9.528, 17.642], [6.208, 3.791, 21.41], [9.507, 4.894, 17.452], [2.708, 6.315, 21.603], [2.019, 7.367, 18.344], [4.457, 5.201, 21.894], [0.956, -0.047, 21.88], [7.961, 6.641, 23.414], [7.583, 2.849, 18.241], [9.707, 1.072, 21.594], [4.498, 7.92, 19.13], [7.927, 10.182, 19.763], [9.55, 0.964, 17.849], [4.358, 4.924, 19.731], [4.455, 9.081, 23.351], [4.458, 6.64, 23.417], [0.918, 4.899, 19.776], [6.205, 9.044, 21.398], [4.456, 3.827, 23.363], [9.708, 6.318, 21.592], [4.455, 1.385, 23.408], [9.708, 9.047, 21.396], [6.208, 7.79, 22.984], [4.402, 1.863, 16.393], [4.502, 10.346, 19.884], [2.708, 9.041, 21.397], [8.536, 7.932, 16.736], [9.696, 4.011, 19.181], [6.978, 7.892, 17.992], [4.223, 0.146, 15.329], [0.956, 5.201, 21.892], [9.708, 7.788, 22.979], [0.958, 3.827, 23.364], [0.957, 1.384, 23.41], [0.826, 3.774, 15.424], [2.708, 7.79, 22.985], [2.706, 1.068, 21.592], [8.073, 6.452, 15.378], [4.257, 6.298, 17.983], [9.707, 2.534, 22.992], [6.207, 2.534, 22.99], [0.823, 2.874, 18.36], [2.715, 9.105, 19.179], [7.956, 3.827, 23.366], [8.883, 2.486, 15.879], [2.706, 3.791, 21.409], [4.093, 3.267, 15.045], [0.569, 0.394, 15.291], [4.456, -0.048, 21.878], [0.952, 6.64, 23.414], [6.207, 1.068, 21.596], [2.283, 10.207, 16.163], [2.551, 3.712, 19.194], [7.957, 1.385, 23.412], [9.86, 9.977, 19.144], [2.361, 1.749, 16.4], [9.67, 8.181, 18.456], [2.299, 8.715, 14.761], [0.956, 9.08, 23.35], [0.299, 2.104, 16.424], [7.957, -0.046, 21.879], [5.925, 5.053, 17.613], [1.15, 10.342, 19.89], [6.199, 9.211, 19.199], [2.707, 2.534, 22.988], [3.474, -0.07, 17.805], [2.467, 4.033, 14.046], [4.343, 2.421, 18.534], [4.574, 0.78, 18.669], [0.03, 7.417, 16.325], [0.423, 9.87, 13.425], [5.737, 3.011, 13.585], [0.974, 5.562, 16.589], [7.666, 4.244, 16.285], [4.305, 7.608, 13.686], [0.646, 8.024, 17.656], [7.037, 4.631, 14.101], [6.328, 2.302, 15.8], [7.912, 4.88, 19.806], [3.975, 7.195, 16.27], [4.418, 1.371, 12.876], [7.194, 7.129, 12.856], [6.859, 9.52, 12.147], [4.439, 9.656, 13.513]]}, "run_times": ["melt and quench of 2 cells with the learned potential PET-MAD, 64 runs (163 atoms): 3,358 to 9,322 s each on 4 vCPUs (AMD EPYC).", "r²SCAN relaxation in VASP, 128 runs (163 atoms): 1,114 to 22,033 s each on 16 vCPUs (AMD EPYC, Intel Xeon).", "HSE06 single point in VASP, 4 runs (163 atoms): 1,211 to 2,397 s each on 16 vCPUs (AMD EPYC, Intel Xeon)."]}